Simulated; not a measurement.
{"formula": "ZnCr3(SO4)6", "space_group": "R3", "property": "band gap", "method": {"name": "HSE06, without phonons or spin–orbit coupling", "program": "dft", "known_error": "In our tests on 44 magnetic insulators of 3d metals, HSE06 missed the measured gap, mostly an edge of absorption, by 0.7 eV on average, and was usually too wide."}, "notes": ["Those differ slightly, which adds to the error of any difference between the runs, and can by itself fail a check.", "The least direct gap is taken within one spin.", "HSE06 can hold up moments and open a false gap in a compound that is really a metal, as many with one d electron or a mixed valence are.", "Coordinates of k are in the reciprocal axes of the conventional cell.", "The remaining notes are on the crystal's structure and ground state.", "r²SCAN+U can choose the wrong magnetic order, or give one to a crystal that really has none."], "caution": "The crystal's structure or ground state is in some doubt; see the notes after the results.", "values": {"band_gap_eV": 0.76, "gap_type": "indirect", "valence_top_at": "zone-boundary point k = (0, 0.5, 1)", "conduction_bottom_at": "Γ", "least_direct_gap_eV": 0.83, "least_direct_gap_at": "Γ", "sizes_of_the_largest_moments_within_atomic_spheres_μB": {"Cr": 2.46}}, "structure": {"cell": {"a": 8.155, "c": 22.097}, "sites": [["Zn", "3a", 0, 0, -0.0019], ["Cr", "3a", 0, 0, 0.2072], ["Cr", "3a", 0, 0, 0.4946], ["Cr", "3a", 0, 0, 0.7007], ["S", "9b", 0.0009, 0.7098, 0.1006], ["S", "9b", 0.0529, 0.3779, 0.2681], ["O", "9b", 0.047, 0.8315, 0.4438], ["O", "9b", 0.0854, 0.8602, 0.7505], ["O", "9b", 0.0869, 0.8526, 0.0536], ["O", "9b", 0.1421, 0.6874, 0.825], ["O", "9b", 0.1478, 0.4611, 0.2101], ["O", "9b", 0.1619, 0.4669, 0.9302], ["O", "9b", 0.1853, 0.4255, 0.6138], ["O", "9b", 0.1992, 0.4441, 0.317]], "relaxed_in": "r²SCAN+U (U = 1 eV on Cr)", "starting_structure": "a calculated one from the Materials Project"}, "ground_state": {"method": "r²SCAN+U", "program": "dft", "energy_above_hull_meV_per_atom": 18, "band_gap_eV": 0.0, "magnetic_order": "ferromagnetic"}, "notes_on_the_results": {"notes": ["Both edges belong to the majority spin.", "The structure was relaxed as a metal's, since r²SCAN+U leaves it no gap.", "The remaining notes are on the crystal's structure and ground state.", "The ground state's Fermi level lies about 0.1 eV below a gap of about 2.7 eV, with 1 hole between them for every 34 atoms. A functional without exact exchange, or a high symmetry, can spread out a carrier that the real crystal traps.", "The crystal comes out as a metal with its U, which suits insulators: a U favours moments, and an order of charges or orbitals that would open a gap can be missed."]}, "run_times": {"this_property": ["HSE06 single point with band energies, 5 runs (34 atoms, 50 k-points, spin-polarised): from 2.5 min (bands at 4 k-points) to 3.7 min (bands at 7 k-points) on 32 vCPUs (AMD EPYC), summing to 15 min.", "PBEsol+U single point, 6 runs (34 atoms, 9 k-points, spin-polarised): 18 to 43 s each on 4 vCPUs (AMD EPYC), summing to 3.4 min.", "PBEsol+U search for the lowest filling of the orbitals (34 atoms, 9 k-points, spin-polarised, light settings): 78 s on 4 vCPUs (AMD EPYC).", "HSE06 single point with band energies (34 atoms, 50 k-points, bands at 5 k-points, spin-polarised): 19 min on 32 vCPUs (AMD EPYC).", "Together these used 19 vCPU-hours."]}}